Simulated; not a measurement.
{"formula": "BaCeAgSe2S", "space_group": "Cmcm", "property": "refractive index and optical absorption", "method": {"name": "r²SCAN+rVV10 by independent particles, moved to HSE06's gap, without excitons, local fields, phonons or spin–orbit coupling", "program": "dft", "known_error": "We have no test on magnets, and in our tests on 54 other crystals with direct gaps over 1.2 eV, it missed the refractive index measured below the gap by 3% on average."}, "notes": ["Spin–orbit coupling, which is left out, splits a partly filled f shell, and may change the gap and this spectrum markedly.", "The onsets share the error of HSE06's gap. We have no test on such magnets, and in our tests on 44 magnetic insulators of 3d metals HSE06 missed the measured gap by 0.7 eV on average.", "The remaining notes are on the crystal's structure and ground state.", "r²SCAN leaves the 4f electron of trivalent Ce at the Fermi level, which can make an insulator a metal. A partly filled 4f shell has several states in r²SCAN, and a calculation can end in one that is up to 0.1 eV per atom above the lowest.", "Beside the open 4f shell of trivalent Ce, Eu or Yb, the gap in r²SCAN+rVV10 usually opens at the 4f levels, and was 4 to 8 times too narrow in our tests on five oxides.", "r²SCAN+rVV10 can choose the wrong magnetic order, or give one to a crystal that really has none."], "caution": "Some of these results are doubtful; see the notes after them.", "values": {"refractive_index_at_long_wavelengths": 2.36, "electronic_permittivity": 5.57, "refractive_index_at_589_nm": 2.46, "refractive_index_at_589_nm_by_polarisation": {"along a": 2.5, "along b": 2.43, "along c": 2.46}, "birefringence_at_long_wavelengths": 0.051, "birefringence_at_589_nm": 0.061, "abbe_number": null, "onset_of_direct_absorption_at_1_per_μm_eV": 2.62, "onset_above_band_gap_eV": 0.28, "onset_of_direct_absorption_at_10_per_μm_eV": 4.21, "direct_absorption_at_589_nm_per_μm": 0, "efficiency_of_an_ideal_solar_cell_0.5_μm_thick_by_direct_absorption_percent": 5.2}, "structure": {"cell": {"a": 4.325, "b": 14.008, "c": 10.699}, "sites": [["Ag", "4c", 0, 0.4727, 0.25], ["Ba", "4c", 0, 0.7398, 0.25], ["Ce", "4a", 0, 0, 0], ["Se", "8f", 0, 0.3576, 0.0565], ["S", "4c", 0, 0.0746, 0.25]], "relaxed_in": "r²SCAN+rVV10", "starting_structure": "a calculated one from the Open Quantum Materials Database"}, "ground_state": {"method": "r²SCAN+rVV10", "program": "dft", "energy_above_hull_meV_per_atom": 0, "magnetic_order": "antiferromagnetic", "kind_of_order_is_decided_in_this_method": false}, "notes_on_the_results": {"notes": ["Every transition is moved up by 1.59 eV, which makes the least direct gap 2.33 eV, as in HSE06. That is also its band gap.", "The transition across r²SCAN+rVV10's least direct gap is forbidden or nearly so: its Kane energy 2|p|²/m is under 0.01 eV. The first transition at that point whose mean Kane energy is 1 eV or more lies 1.92 eV higher.", "Some polarisation reaches 1 per μm at 2.56 eV, and each has done so by 3.19 eV. But they don't all reach it at once until 3.42 eV. By axis, it is first reached at 2.64 eV along a, 3.19 eV along b and 2.56 eV along c.", "Up to 9 eV, the mean ε₂, smoothed by 0.1 eV, has peaks of 0.15 at 2.7 eV and 8.7 at 5.7 eV.", "The mean index rises by 0.0983 from 656 to 486 nm, for an Abbe number of 14.9, which doesn't count, since the crystal absorbs at or near those wavelengths.", "Sunlight (AM1.5G) offers 8.5 mA/cm² above the band gap of 2.33 eV, of which a film 500 nm thick on a mirror, with no reflection at its front, absorbs 2.8. With only the radiative loss of a perfect absorber with that gap, a film's efficiency would be 5.2%. That is as uncertain as the absorption near the edge.", "The shift exceeds the gap that it corrects, so the strength of the absorption near the edge is uncertain. Where that absorption is strong, the index is uncertain too, even at long wavelengths. In a magnet one shift for all transitions is crude, and those within an ion's own shell, which colour many such crystals, are missing. r²SCAN+rVV10 misplaces the f levels of Ce, so the transitions from or to them are unreliable.", "The remaining notes are on the crystal's structure and ground state.", "The magnetic order is undecided, since the states that were compared may fill their orbitals differently."]}, "run_times": {"this_property": ["HSE06 single point with band energies (24 atoms, 12 k-points, bands at 6 k-points, spin-polarised): 28 min on 32 vCPUs (Intel Xeon).", "r²SCAN+rVV10 single point with independent-particle optics, 2 runs (24 atoms, 72 k-points, spin-polarised): 87 s (1 k-point for the optics, 105 empty bands) and 42 min (184 empty bands, k·p interpolation between the k-points) on 16 vCPUs (AMD EPYC).", "Together these used 27 vCPU-hours."]}}